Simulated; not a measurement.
{"formula": "BaCu2SiSeS3", "space_group": "P1", "property": "large polarons", "method": {"name": "r²SCAN, by Fröhlich's model and Feynman's solution of it, from the band masses, the Born charges and the vibrations at Γ", "program": "dft", "known_error": "In our tests on six simple semiconductors and halides, the electrons' coupling lay within 20% of the value that follows from measurements in five (listed by Devreese, arXiv:cond-mat/0004497) and was half of it in CuCl (whose measured phonon we took from memory), and holes, edges of d or f bands and compounds of Pb, Bi or Po weren't tested."}, "notes": ["Spin–orbit coupling is left out. Where an edge is made of the levels of Se, other than s levels, it can change that carrier's mass severalfold, and the other values change with the mass.", "Masses are in electron masses, at the polar phonons' energy from each band edge, and α is the Fröhlich coupling. The model leaves out short-range forces, which can trap a carrier whatever its α.", "Here k is in the reciprocal vectors of the cell that is given.", "The remaining notes are on the crystal's structure and ground state.", "r²SCAN puts Cu's and Ag's filled d levels too high, so such a compound's gap is typically 0.6 to 1.1 eV too narrow, and can close."], "caution": "Some of these results are doubtful; see the notes after them.", "structure": {"cell": {"a": 6.054, "b": 6.127, "c": 6.465, "alpha": 62.36, "beta": 80.13, "gamma": 60.09}, "sites": [["Ba", "1a", 0, 0, 0], ["Cu", "1a", 0.2113, 0.6539, 0.5994], ["Cu", "1a", 0.763, 0.4903, 0.3891], ["Si", "1a", 0.4966, 0.017, 0.4874], ["Se", "1a", 0.5123, 0.6314, 0.8092], ["S", "1a", 0.1663, 0.3917, 0.4798], ["S", "1a", 0.4911, 0.9528, 0.1918], ["S", "1a", 0.8251, 0.0584, 0.5011]], "relaxed_in": "r²SCAN", "starting_structure": "a calculated one from the Open Quantum Materials Database"}, "values": {"electron_frohlich_coupling": null, "electron_polaron_binding_meV": null, "electron_polaron_mass_m_e": null, "hole_frohlich_coupling": 2.33, "hole_polaron_binding_meV": 52, "hole_polaron_mass_m_e": 2.1, "mean_longitudinal_polar_phonon_meV": 22}, "ground_state": {"method": "r²SCAN", "program": "dft", "energy_above_hull_meV_per_atom": 36, "magnetic_order": "none"}, "notes_on_the_results": {"notes": ["ε∞ is 5.78 and ε₀ is 9.60, and 1/ε∞ − 1/ε₀, as a mean over directions, is 0.0697. The longitudinal polar modes that screen most lie between 6 and 64 meV. One mean stands for them only roughly.", "Electrons, at Γ: the conductivity mass is 0.38, and α uses ⟨√m⟩² = 0.38. Summed over the polar modes, α is 1.16, and with a mean phonon of 22 meV the length √(ħ/2mω) is 21.3 Å. The polaron is bound by 25.8 meV, and its mass is 0.46. None of these numbers for the electrons counts as a value, since in r²SCAN another valley at the zone-boundary point k = (0.5, 0, −0.5), or a flat stretch of the band, lies within 0.05 eV of their edge, and the model leaves that out.", "Holes, at the zone-boundary point k = (0.5, 0, −0.5): the conductivity mass is 1.3, and α uses ⟨√m⟩² = 1.4. Summed over the polar modes, α is 2.33, and with a mean phonon of 22 meV the length √(ħ/2mω) is 11.1 Å. The polaron is bound by 51.8 meV, and its mass is 2.1. With the band's anisotropy, the coupling is taken to add to the polaron's mass as α = 2.57 would in a round band. By direction and band, the masses run from about 0.65 to 3.2 or more, so one mass stands for them only roughly. Another valley at the zone-boundary point k = (0, 0, 0.5), 0.12 eV further from the gap, is left out.", "The remaining notes are on the crystal's structure and ground state.", "The crystal's relaxation moved far from the starting structure."]}, "run_times": {"this_property": ["r²SCAN DFPT Γ-point phonons, permittivity and Born charges with their ground state (8 atoms, 100 k-points, further k-points of its own for the field's response): 78 s on 16 vCPUs (Intel Xeon).", "r²SCAN single point with band energies, 2 runs (8 atoms, 4×4×4 k-mesh, bands at 189 k-points): 8 to 13 s each on 16 vCPUs (Intel Xeon).", "r²SCAN single point with band energies, 6 runs (8 atoms, 4×4×4 k-mesh): from 14 s to 24 s (both of those: bands at 22 k-points) on 4 vCPUs (Intel Xeon), summing to 1.8 min.", "Together these used 34 vCPU-minutes."]}}